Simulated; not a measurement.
{"formula": "C18H32Cl2N2O4", "space_group": "P-1", "property": "refractive index and optical absorption", "method": {"name": "r²SCAN+rVV10 by independent particles, moved to HSE06's gap, without excitons, local fields, phonons or spin–orbit coupling", "program": "dft", "known_error": "In our tests on three crystals of molecules or rare-gas atoms the refractive index was 6 to 9% too high, partly because their relaxed cells are denser than the measured ones."}, "notes": ["Local fields, which are strong in a molecule or a molecular ion, would lower the index most along its bonds, and can halve the birefringence, though they hardly changed a carbonate's.", "The onsets rest on HSE06's gap, which is too narrow in such crystals, and leave out excitons, which lower a real edge and so take back much of that error, or reverse it. In our two tests, that gap lay 0.3 and 0.4 eV above the measured edge of absorption.", "Coordinates of k are in the reciprocal axes of the conventional cell."], "caution": "Some of these results are doubtful; see the notes after them.", "values": {"refractive_index_at_long_wavelengths": 1.7, "electronic_permittivity": 2.91, "refractive_index_at_589_nm": 1.76, "refractive_index_at_589_nm_by_polarisation": {"at 34° from c": 1.56, "at 56° from a": 1.72, "at 29° from b": 1.99}, "birefringence_at_long_wavelengths": 0.311, "birefringence_at_589_nm": 0.427, "abbe_number": null, "onset_of_direct_absorption_at_1_per_μm_eV": 3.38, "onset_above_band_gap_eV": 0.75, "onset_of_direct_absorption_at_10_per_μm_eV": 3.48, "direct_absorption_at_589_nm_per_μm": 0, "efficiency_of_an_ideal_solar_cell_0.5_μm_thick_by_direct_absorption_percent": 1.4}, "structure": {"cell": {"a": 7.435, "b": 8.564, "c": 9.1, "alpha": 64.23, "beta": 70.62, "gamma": 81.43}, "sites": [["C", "2i", 0.0435, 0.1752, 0.3672], ["C", "2i", 0.0509, 0.2673, 0.9064], ["C", "2i", 0.1325, 0.865, 0.4722], ["C", "2i", 0.1442, 0.7598, 0.0969], ["C", "2i", 0.1604, 0.0375, 0.3478], ["C", "2i", 0.1894, 0.3489, 0.591], ["C", "2i", 0.3014, 0.1837, 0.6017], ["C", "2i", 0.3433, 0.5321, 0.8441], ["C", "2i", 0.3582, 0.4247, 0.7452], ["H", "2i", 0.0395, 0.3191, 0.9995], ["H", "2i", 0.0459, 0.3423, 0.5872], ["H", "2i", 0.1329, 0.1468, 0.9401], ["H", "2i", 0.0942, 0.5138, 0.7119], ["H", "2i", 0.139, 0.8326, 0.1711], ["H", "2i", 0.2156, 0.636, 0.1486], ["H", "2i", 0.2242, 0.0688, 0.7062], ["H", "2i", 0.2324, 0.8323, 0.9663], ["H", "2i", 0.2581, 0.4608, 0.4771], ["H", "2i", 0.2658, 0.4658, 0.9794], ["H", "2i", 0.2757, 0.657, 0.788], ["H", "2i", 0.3257, 0.1698, 0.483], ["H", "2i", 0.4248, 0.2987, 0.7985], ["H", "2i", 0.4406, 0.1859, 0.6163], ["H", "2i", 0.4418, 0.4935, 0.613], ["H", "2i", 0.487, 0.5579, 0.8351], ["O", "2i", 0.0715, 0.3313, 0.2652], ["O", "2i", 0.2379, 0.7406, 0.4635], ["N", "2i", 0.1683, 0.3944, 0.7378], ["Cl", "2i", 0.3645, 0.0837, 0.1715]], "relaxed_in": "r²SCAN+rVV10", "starting_structure": "a measured one from the Crystallography Open Database"}, "ground_state": {"method": "r²SCAN+rVV10", "program": "dft", "energy_above_hull_meV_per_atom": 180, "magnetic_order": "none"}, "notes_on_the_results": {"notes": ["Every transition is moved up by 0.79 eV, which makes the least direct gap 2.63 eV, as in HSE06. That is also its band gap.", "The transition across r²SCAN+rVV10's least direct gap, at the zone-boundary point k = (0, 0.5, 0.5), is forbidden or nearly so: its Kane energy 2|p|²/m is under 0.01 eV. The first transition at that point whose mean Kane energy is 1 eV or more lies 0.94 eV higher.", "Direct absorption that is under 1 per μm, but can still matter in a thick piece, begins at the least direct gap of 2.63 eV.", "Some polarisation reaches 1 per μm at 3.37 eV, but from 4.20 to 5.25 eV none does, and only at 6.00 eV do they all. The first polarisation lies at 27° from b and the last at 25° from c, 87° apart. In between, the strongest absorption falls back to 0.00 per μm, at 3.99 eV.", "Up to 10 eV, the mean ε₂, smoothed by 0.1 eV, has 6 peaks, of which the lowest in energy and the most prominent are 5.2 at 3.5 eV, 1.4 at 5.5 eV, 2.8 at 6.0 eV and 1.0 at 9.0 eV.", "The mean index rises by 0.0631 from 656 to 486 nm, for an Abbe number of 12.1, which doesn't count, since the crystal absorbs at or near those wavelengths.", "Sunlight (AM1.5G) offers 4.8 mA/cm² above the band gap of 2.63 eV, of which a film 500 nm thick on a mirror, with no reflection at its front, absorbs 0.6. With only the radiative loss of a perfect absorber with that gap, a film's efficiency would be 1.4%.", "A weaker band lies below the main absorption, and the onset at 1 per μm may be either's.", "The remaining notes are on the crystal's structure and ground state.", "Its volume ends 5% smaller than in the measured structure from which it began. The calculation leaves out thermal and zero-point expansion.", "In our tests on crystals of molecules, so narrow a gap in r²SCAN+rVV10 was typically 25 to 40% narrower than HSE06's, which may itself be too narrow."]}, "run_times": {"this_property": ["HSE06 single point with band energies (58 atoms, 3×3×3 k-mesh, bands at 7 k-points): 28 s on 32 vCPUs (AMD EPYC).", "r²SCAN+rVV10 single point with independent-particle optics (58 atoms, 36 k-points, 204 bands, k·p interpolation between the k-points): 34 s on 16 vCPUs (AMD EPYC).", "r²SCAN+rVV10 single point with independent-particle optics (58 atoms, 36 k-points, 1 k-point for the optics, 73 empty bands): 21 s on 16 vCPUs (AMD EPYC).", "Together these used 30 vCPU-minutes."]}}